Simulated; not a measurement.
{"material": "LaIr₅ on 4H-SiC(0001)", "family": "contacts to silicon carbide", "design": {"semiconductor": "4H-SiC", "face": "(0001)", "contact": "LaIr5"}, "name": "LaIr₅ on 4H-SiC(0001)", "semiconductor": "4H-SiC", "semiconductor_face": "(0001)", "contact": "LaIr5", "contact_structure": "relaxed from COD 1523280", "contact_space_group": "P6/mmm", "spin": "none, so any magnetic order is left out", "terminating_element": null, "segregated_element": null, "method": "Periodic cells of alternating semiconductor and contact, each with two interfaces and its own orientation of the contact, which takes the strain. The learned potential PET-MAD chose each cell's endings and arrangement. Our DFT code then relaxed all but the semiconductor's middle in r²SCAN (with that build's own PAW datasets, at 570 eV). That build's own runs of the bulk crystals set its energies and levels against tables of the crystals' lattices, energies of formation and HSE06 band edges. Those tables and the comparison with measurements were made beforehand, with older builds of our DFT code. The potential searched the cell twice, on slabs with 6 and with 12 Å of the contact, and the first structure was kept unless the second was over 0.02 J/m² lower by that potential. A barrier joins r²SCAN's Fermi level to the bulk's HSE06 band edges through the electrostatic potential in that middle, with spin–orbit coupling in the valence edge. It is the named face's, and the interface energy is the mean of that face's and the opposite one's. The interface energy is against the bulk semiconductor and the strained contact, whose strain energy is the learned potential's, at the chemical potentials given, which are in the middle of any range that is left free, and against the pure element for any added atoms. That with no reservoir has each cell at the potentials that favour it least, of those that the two crystals allow. A relaxation has settled once its forces are under 0.12 eV/Å and the next step promises under 0.03 eV, or once they are under 0.35 eV/Å and two steps have gained under 0.03 eV.", "check_against_measurements": {"summary": "This method failed its comparison with measurements on such contacts. Against 8 published barriers of cleanly laid or reacted contacts on bare 6H-SiC, it was 0.39 eV off (root mean square), and 0.18 eV too high on average. Seven more, on oxygen-covered 3C-SiC, were 0.71 eV too low. Over all 15, the difference between two contacts was 0.51 eV off, which is worse than the 0.41 eV of predicting none, and had the right sign in only 12 of 23 pairs that differ by 0.2 eV or more. Most compounds, and interface energies, are unchecked. The calculated gaps are 0.11 to 0.14 eV under the measured ones in Hara's thesis (Kyoto University). So these values are this method's, and aren't known to be a real contact's.", "properties": {}}, "notes": ["on this polar face the barrier is rough, as the potential's slope in the semiconductor's middle is followed in a straight line to the face", "every interface is clean and at 0 K; the search lets the outer 3 to 4 Å of each crystal mix, which for a reactive metal can take up most or all of the contact, as that may be only 11 Å thick", "the search is short and can miss the lowest arrangement, and the barriers have no image lowering or band bending", "the k-mesh is shifted to leave out the zone's centre, so states at a band's very edge aren't sampled; a negative barrier means that the Fermi level lies in the band, and its size is rough", "VASP supplied the band edges' small steps from the k-mesh to the true extrema, and the spin–orbit shift", "the search could add or remove outer atoms, so the element that meets the contact needn't be the one that usually ends this face"], "caution": "Some of these results are doubtful; see the notes after them.", "electron_barrier_eV": 2.02, "hole_barrier_eV": 1.12, "hse06_band_gap_eV": 3.14, "interface_energy_J_per_m2": -0.35, "interface_energy_with_no_reservoir_J_per_m2": 0.11, "values_are": "means over the cells", "cells_without_a_result": 0, "barrier_standard_error_eV": 0.27, "barrier_standard_error_is": "from the 0.27 eV by which such a contact's cells usually scatter", "chemical_potentials_against_the_elements_eV": {"Si": -0.36, "C": -0.36, "La": -0.94, "Ir": -0.19}, "cells": [{"contact_face": "(0001)", "contact_strains_percent": [-0.5, -0.5], "area_angstrom2": 24.6, "formula": "C24Ir20La4Si28", "electron_barrier_eV": 2.02, "hole_barrier_eV": 1.12, "interface_energy_J_per_m2": -0.35, "rough_electron_barrier_at_the_opposite_face_eV": 1.02, "k_mesh": [6, 6, 1], "largest_force_eV_per_angstrom": 0.043, "relaxation_settled": true, "thickest_mixed_layer_angstrom": 0.0, "contact_atoms": 24, "contact_atoms_over_3.6_angstrom_from_the_semiconductors": 17, "structure_from_the_learned_potential": {"lattice_angstrom": [[-0.0, 5.327, 0.0], [-4.614, -2.664, 0.0], [1.513, 0.769, 39.505]], "species": ["Ir", "Ir", "Ir", "La", "Ir", "Ir", "Si", "Si", "Si", "C", "C", "C", "Si", "Si", "Si", "C", "C", "C", "Si", "Si", "Si", "C", "C", "C", "Si", "Si", "Si", "C", "C", "C", "Si", "Si", "Si", "C", "C", "C", "Si", "Si", "Si", "C", "C", "C", "Si", "Si", "Si", "C", "C", "C", "Si", "Si", "Si", "C", "C", "C", "Si", "Si", "Si", "Si", "Ir", "Ir", "Ir", "Ir", "Ir", "La", "Ir", "Ir", "Ir", "Ir", "Ir", "La", "Ir", "Ir", "Ir", "Ir", "Ir", "La"], "cartesian_positions_angstrom": [[-3.854, -1.338, -13.772], [-3.841, 1.326, -13.86], [-1.54, -0.027, -13.572], [-1.54, 2.655, -12.268], [-4.615, 2.677, -11.206], [-3.066, 0.004, -11.206], [-1.533, 4.356, -9.749], [-3.01, 1.815, -9.743], [-0.065, 1.822, -9.741], [-1.539, 4.436, -7.874], [-3.075, 1.774, -7.87], [-4.615, -0.89, -7.869], [-4.614, 0.886, -7.242], [-3.076, 3.55, -7.243], [-1.538, 0.884, -7.244], [-1.537, 0.886, -5.354], [-3.075, -1.776, -5.353], [-4.613, 0.888, -5.352], [-4.614, -0.889, -4.721], [-1.537, 4.439, -4.721], [-3.075, 1.775, -4.721], [-4.614, -0.888, -2.836], [-1.538, 4.44, -2.836], [-3.076, 1.776, -2.836], [-3.076, 0.0, -2.205], [0.0, 0.0, -2.205], [-1.538, 2.664, -2.205], [-3.076, 0.0, -0.312], [0.0, 0.0, -0.312], [-1.538, 2.664, -0.312], [-4.614, -0.888, 0.312], [-1.538, 4.44, 0.312], [-3.076, 1.776, 0.312], [-4.614, -0.888, 2.199], [-1.538, 4.44, 2.199], [-3.076, 1.776, 2.199], [-1.538, 0.888, 2.83], [-3.076, -1.776, 2.83], [-4.614, 0.888, 2.83], [-1.537, 0.89, 4.722], [-3.076, -1.774, 4.722], [-4.614, 0.89, 4.723], [-4.613, -0.886, 5.355], [-1.538, 4.442, 5.353], [-3.075, 1.778, 5.35], [-3.073, 1.779, 7.232], [-1.539, 4.443, 7.236], [-4.613, -0.889, 7.242], [-3.077, 0.008, 7.875], [-1.538, 2.668, 7.874], [-4.611, 2.656, 7.875], [-3.087, 0.018, 9.761], [-1.532, 2.676, 9.761], [-4.611, 2.641, 9.763], [-4.614, -0.913, 10.393], [-1.567, -0.87, 10.43], [-3.045, 1.794, 10.455], [-0.028, 3.511, 12.573], [-0.043, 1.234, 12.768], [-2.012, -0.712, 12.849], [-2.669, 1.962, 12.902], [-1.362, 0.683, 15.004], [-3.304, -1.767, 15.008], [-0.054, 3.432, 15.485], [-2.328, -0.585, 17.267], [-2.372, 2.075, 16.989], [-0.04, 0.771, 17.417], [-1.755, 0.936, 19.356], [-2.923, 3.244, 19.355], [-0.031, 3.421, 19.431], [-2.329, -0.571, 21.495], [-2.34, 2.096, 21.725], [-0.029, 0.763, 21.283], [-1.344, 0.696, 23.669], [-3.325, 3.488, 23.67], [-0.029, 3.423, 23.49]]}, "structure_relaxed_in_r2scan": {"lattice_angstrom": [[0.0, 5.327, 0.0], [-4.614, -2.664, 0.0], [1.518, 0.755, 39.486]], "species": ["Ir", "Ir", "Ir", "La", "Ir", "Ir", "Si", "Si", "Si", "C", "C", "C", "Si", "Si", "Si", "C", "C", "C", "Si", "Si", "Si", "C", "C", "C", "Si", "Si", "Si", "C", "C", "C", "Si", "Si", "Si", "C", "C", "C", "Si", "Si", "Si", "C", "C", "C", "Si", "Si", "Si", "C", "C", "C", "Si", "Si", "Si", "C", "C", "C", "Si", "Si", "Si", "Si", "Ir", "Ir", "Ir", "Ir", "Ir", "La", "Ir", "Ir", "Ir", "Ir", "Ir", "La", "Ir", "Ir", "Ir", "Ir", "Ir", "La"], "cartesian_positions_angstrom": [[-3.849, -1.336, -13.756], [-3.852, 1.326, -13.807], [-1.542, -0.011, -13.61], [-1.541, 2.656, -12.264], [-4.605, 2.654, -11.189], [-3.092, 0.012, -11.189], [-1.545, 4.374, -9.754], [-2.994, 1.822, -9.743], [-0.068, 1.805, -9.748], [-1.537, 4.437, -7.874], [-3.072, 1.781, -7.867], [-4.619, -0.888, -7.869], [-4.612, 0.889, -7.243], [-3.077, 3.555, -7.239], [-1.54, 0.886, -7.238], [-1.537, 0.888, -5.348], [-3.076, -1.776, -5.349], [-4.614, 0.889, -5.351], [-4.613, -0.887, -4.721], [-1.538, 4.441, -4.72], [-3.077, 1.775, -4.721], [-4.614, -0.888, -2.836], [-1.538, 4.44, -2.836], [-3.076, 1.776, -2.836], [-3.076, 0.0, -2.205], [0.0, 0.0, -2.205], [-1.538, 2.664, -2.205], [-3.076, 0.0, -0.312], [0.0, 0.0, -0.312], [-1.538, 2.664, -0.312], [-4.614, -0.888, 0.312], [-1.538, 4.44, 0.312], [-3.076, 1.776, 0.312], [-4.614, -0.888, 2.199], [-1.538, 4.44, 2.199], [-3.076, 1.776, 2.199], [-1.538, 0.888, 2.83], [-3.076, -1.776, 2.83], [-4.614, 0.888, 2.83], [-1.539, 0.888, 4.72], [-3.078, -1.775, 4.72], [-4.615, 0.888, 4.722], [-4.616, -0.889, 5.352], [-1.54, 4.44, 5.35], [-3.076, 1.777, 5.348], [-3.074, 1.778, 7.23], [-1.542, 4.442, 7.233], [-4.614, -0.893, 7.239], [-3.079, 0.007, 7.869], [-1.538, 2.667, 7.87], [-4.613, 2.652, 7.873], [-3.088, 0.014, 9.76], [-1.531, 2.675, 9.76], [-4.61, 2.638, 9.771], [-4.616, -0.915, 10.392], [-1.572, -0.873, 10.428], [-3.041, 1.79, 10.447], [-0.017, 3.516, 12.575], [-0.034, 1.266, 12.767], [-1.987, -0.714, 12.857], [-2.672, 1.961, 12.91], [-1.334, 0.694, 14.994], [-3.316, -1.787, 14.997], [-0.046, 3.425, 15.496], [-2.322, -0.589, 17.187], [-2.364, 2.066, 17.027], [-0.035, 0.747, 17.363], [-1.772, 0.904, 19.339], [-2.893, 3.284, 19.336], [-0.027, 3.418, 19.399], [-2.332, -0.569, 21.499], [-2.338, 2.094, 21.637], [-0.026, 0.767, 21.314], [-1.345, 0.714, 23.656], [-3.314, 3.471, 23.656], [-0.026, 3.422, 23.446]]}}], "notes_on_the_results": {"notes": ["a negative interface energy may mean that the two crystals gain by reacting, or may come from where a free chemical potential was put in its range. The barrier is that of the arrangements found, and another search could give a different one", "the search could add or remove atoms at the chemical potentials given, as if from a reservoir, and the interface energy includes what that gained; had the two crystals been their only source, with pure elements left over, the same cells would give 0.11 J/m², or less if those elements reacted in turn"]}, "run_times": ["structure search with the learned potential PET-MAD (76 atoms): 358 s on 16 vCPUs (AMD EPYC).", "structure search with the learned potential PET-MAD (76 atoms): 374 s on 16 vCPUs (AMD EPYC).", "r²SCAN relaxation of a contact's cell in our DFT code (76 atoms): 141 s on 16 vCPUs (Intel Xeon).", "r²SCAN single point of a contact's cell in our DFT code (76 atoms): 230 s on 16 vCPUs (Intel Xeon).", "r²SCAN single point of the bulk semiconductor in our DFT code (8 atoms): 5 s on 16 vCPUs (AMD EPYC).", "r²SCAN single points of the bulk references in our DFT code, 4 runs (1 to 8 atoms): 5 to 74 s each on 8 vCPUs (Intel Xeon).", "r²SCAN single points of the bulk references in our DFT code, 2 runs (1 to 2 atoms): 3 to 5 s each on 16 vCPUs (AMD EPYC)."]}